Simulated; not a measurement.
{"subject": "Diffusion of one Ru adatom on Pt(111) with a quarter monolayer of C", "series": ["Adatoms on Pt(111) with a quarter monolayer of C, in which the adatom changes", "Ru adatoms on Pt(111), with a quarter monolayer of an adsorbate, in which the adsorbate changes"], "substrate": "The cell has Pt₆₄C₄ and one adatom, in 11.10 × 11.10 Å at 60°, and is 23.6 Å high. It was cut from the fcc crystal (a = 3.926 Å in r²SCAN+rVV10), with close-packed rows along x, and its lowest 32 atoms are held. The added element's arrangement is a chosen model, p(2×2) and begun in the fcc hollows, and wasn't compared with others, such as mixed, clustered or misfitted ones. The clean slab was relaxed in each semilocal method, also from one random shake, which found nothing lower by over 0.02 eV. No other reconstruction was tried, whatever the real face does.", "method": {"r²SCAN+rVV10": "Plane-wave PAW in the DFT code, with a cutoff of 570 eV (the middle of a smooth one), 3 × 3 k-points centred on Γ, Gaussian smearing of 0.15 eV extrapolated to zero, and a dipole correction. Spin is collinear, with a free moment. Each site and saddle is converged to 0.03 eV/Å on DFT's own forces, and each saddle's DFT curvature along its path is negative or nearly zero, unless a doubt says otherwise. Forces had an SCF tolerance of 1e-6 eV an atom, which is looser than the default. Each energy had the default, and the program's search for lower electronic states.", "PBEsol": "Converged in the same way at its own lattice constant (-0.2%), with a cutoff of 420 eV. Its points began at r²SCAN+rVV10's, and it had no search of its own for other sites or paths.", "RPBE": "Converged in the same way at its own lattice constant (+1.7%), with a cutoff of 420 eV. Its points began at r²SCAN+rVV10's, and it had no search of its own for other sites or paths.", "search": "The learned potential PET-MAD-S v1.6.0 and then PET-OMat-S v1.0.0, corrected to this case's 127 r²SCAN+rVV10 points, proposed the structures. From 11 unlike places it found 36 sites and traced 204 paths between sites. Exchange with the surface's atoms isn't covered. Every energy here is DFT's, but which sites a saddle joins, and the stability of each point in other directions, rest on that corrected potential.", "left_out": "The energies have no zero-point or thermal part, and no spin–orbit coupling. The cell is neutral, and the surface has no defects but those named."}, "known_errors": ["No measurement on a strained, capped, alloyed or partly covered metal was compared. Against 87 measured barriers on flat faces, mostly of metals, r²SCAN+rVV10's median error is 26% (0.08 eV), more often too high than too low, which misses our mark of 20%. Between cases that share an adatom or a substrate and differ by over 0.1 eV, it has the right order in 169 of 186 pairs, with a mean error of 47% of the mean difference. The measurements have errors too, and those of different laboratories sometimes differ severalfold. On the 67 that all three have, the median errors are 25% in r²SCAN+rVV10, 26% in PBEsol and 19% in RPBE.", "Against 26 measured adsorption energies of metal atoms, nearly all on metals, r²SCAN+rVV10's median error is 26% (0.53 eV; always guessing the measured median gives 15%), and it binds too strongly in 21. That misses our mark of 10%.", "A harder search from other starts, begun on another potential, was made for 24 random cases of this sort. It changed none of 31 barriers by over 0.03 eV, and 2 more had a value in only one of the searches. Rearranged structures are only met by chance, and it met one over 0.1 eV below the usual search's lowest in 1 of those cases. In one its lowest site was 1.6 eV (20%) higher.", "In 15 random cases on flat metals, two more layers with a finer k-mesh and more vacuum changed barriers by a mean of 0.01 eV (2% of their mean size) and at most 0.03 eV, and adsorption energies by a mean of 0.04 eV (1% or less of their mean size) and at most 0.14 eV. In 1 case the larger cell gave no barrier. In one more the two cells' lowest sites were unlike structures, 2.8 eV apart.", "In 11 random cases on flat metals, a wider cell changed barriers by a mean of 0.01 eV (3% of their mean size) and at most 0.07 eV, and adsorption energies by a mean of 0.04 eV (1% of their mean size) and at most 0.11 eV. In one more the two cells' lowest sites were unlike structures, 1.1 eV apart."], "meanings": "An adsorption energy is from the clean slab and the free atom, and is negative where the atom binds. A barrier for hopping is the highest saddle on the lowest route that was found from the adatom's lowest site to a copy of it, less that site's energy. A structure counts as rearranged, and not as a site, if an atom of the slab has left its place, or if the adatom lies over 2 Å below where it would touch the slab from above (by covalent radii). The capping C isn't counted in that height, so a site may lie between the caps or under them. At a site the C may have moved to the next hollow, but not off the slab.", "doubts": ["Some of these results are doubtful; see the notes after them."], "energies_eV": {"barrier for hopping, in the easiest direction": {"r²SCAN+rVV10": 1.207, "PBEsol": 1.613, "RPBE": 1.108}, "adsorption energy": {"r²SCAN+rVV10": -5.385, "PBEsol": -6.458, "RPBE": -4.777}}, "agreement_between_methods": ["The barrier for hopping spans 0.505 eV among these 3 methods, or 39% of their mean size.", "The adsorption energy spans 1.681 eV among these 3 methods, or 30% of their mean size.", "They agree on the sign of each energy that more than one of them gives."], "rates_per_second": {"about": "At 25, 100, 250 and 400 °C, for crossing one copy of that saddle from the site that its barrier counts from, by transition-state theory with no tunnelling or recrossing. Every method takes r²SCAN+rVV10's prefactors, which treat the adatom alone, on a held slab, as a quantum harmonic oscillator. The prefactors haven't been checked against measurements, and an error of 0.1 eV in a barrier changes a rate 49-fold at 25 °C and 5.6-fold at 400 °C.", "hopping, in the easiest direction": {"prefactor": "7.7e12, 7.5e12, 7.4e12, 7.4e12 (from vibrations of 5.6, 5.6 and 7.8 THz at the site, and 4.6 and 7.2 THz across the saddle)", "r²SCAN+rVV10": "3.0e-8, 3.8e-4, 1.7e1, 6.8e3", "PBEsol": "4.2e-15, 1.2e-9, 2.1e-3, 6.2e0", "RPBE": "1.4e-6, 8.2e-3, 1.6e2, 3.7e4", "fastest_over_slowest": "3.4e8, 6.6e6, 7.3e4, 6.0e3"}}, "routes_in_r²SCAN+rVV10": {"barrier for hopping, in the easiest direction": "Routes of this height span the whole plane. On the corrected potential one of them has 11 moves, of 0.3, 1.1, 0.3, 0.1, 0.3, 2.0, 0.3, 0.1, 0.4, 1.1 and 0.3 Å, and advances by (2.8, 4.8) Å. A move of under 0.3 Å is the surface's own rearrangement, such as a dimer's flip."}, "sites_and_saddles_in_r²SCAN+rVV10": {"lowest site": {"nearest_neighbours_A": "3 C at 1.93, 1 Pt at 2.58", "height_over_the_clean_slab's_outermost_atom_A": 1.27, "most_displaced_atom_of_the_slab": "C, by 1.58 Å, with its neighbours 1 Ru at 1.93, 2 Pt at 1.94 Å", "adatom's_Bader_charge_e": 0.73, "adatom's_Hirshfeld_moment_muB": 0.0, "change_in_the_work_function_eV": -0.88, "atoms_around_the_adatom_A": "Ru 0.00 0.00 0.00; C -1.43 -0.83 -0.99; C 0.00 1.65 -0.99; C 1.43 -0.83 -0.99; Pt 0.00 0.00 -2.58; Pt -2.81 -0.03 -2.09; Pt -1.38 2.45 -2.09; Pt -1.43 -2.42 -2.09; Pt 1.38 2.45 -2.09; Pt 2.81 -0.03 -2.09; Pt 1.43 -2.42 -2.09"}, "saddle of the hop": {"energy_over_the_lowest_site_eV": 1.207, "nearest_neighbours_A": "1 C at 1.83, 1 Pt at 2.52", "height_over_the_clean_slab's_outermost_atom_A": 1.18, "most_displaced_atom_of_the_slab": "Pt, by 0.77 Å", "adatom's_Bader_charge_e": 0.56, "adatom's_Hirshfeld_moment_muB": 1.5, "cell's_moment_muB": 3.64, "change_in_the_work_function_eV": -0.72, "adatom's_rough_share_of_the_motion_along_the_path": 0.66, "atoms_around_the_adatom_A": "Ru 0.00 0.00 0.00; C 1.37 0.79 -0.91; Pt -0.01 0.00 -2.52; Pt -1.12 -2.15 -1.37; Pt -2.42 0.10 -1.37; Pt 2.82 0.03 -2.03; Pt 1.43 2.43 -2.03; Pt 1.43 -2.37 -2.28; Pt -1.34 2.42 -2.28"}, "other site 1": {"energy_over_the_lowest_site_eV": 0.183, "nearest_neighbours_A": "1 C at 1.86, 1 C at 1.89, 1 Pt at 2.66, 1 Pt at 2.68, 1 Pt at 2.75", "height_over_the_clean_slab's_outermost_atom_A": 0.97, "most_displaced_atom_of_the_slab": "C, by 1.57 Å, with its neighbours 1 Pt at 1.84, 1 Pt at 1.90, 1 Pt at 1.91 Å", "adatom's_Bader_charge_e": 0.61, "adatom's_Hirshfeld_moment_muB": 0.0, "change_in_the_work_function_eV": -0.65, "atoms_around_the_adatom_A": "Ru 0.00 0.00 0.00; C -1.47 0.76 -0.85; C 0.05 -1.66 -0.89; Pt 1.41 -0.86 -2.09; Pt -0.17 1.67 -2.09; Pt -1.59 -0.97 -2.02; Pt 2.30 1.66 -1.10; Pt -2.98 1.55 -1.79; Pt -0.15 -3.41 -1.69; C 3.90 0.76 -1.08"}}, "clean_surface": {"work_function_eV": {"r²SCAN+rVV10": 5.79, "PBEsol": 5.75, "RPBE": 5.55}, "top_layer's_d_band_centre_from_the_Fermi_level_eV": {"r²SCAN+rVV10": {"Pt": -2.78}}}, "free_atom": {"moment_muB": {"r²SCAN+rVV10": 4.0, "PBEsol": 4.0, "RPBE": 4.0}}, "notes_on_the_results": {"doubts": ["The search in r²SCAN+rVV10 stopped at its limit of paths or time, with rival routes untraced, so a barrier may be too high, and the direction that is called the easiest is only the easiest that was found.", "r²SCAN+rVV10 converged on a lower saddle than the one given, which the search's last paths don't include, so it may have missed a lower route.", "For the clean slab, the program warned in r²SCAN+rVV10 that it couldn't rule out a lower magnetic state.", "For the lowest site and other site 1, the program warned in r²SCAN+rVV10 that it couldn't confirm the electronic state as the lowest."]}, "run_times": ["r²SCAN+rVV10 relaxation of a bulk metal in the DFT code (1 atoms): 10 s on 8 vCPUs (AMD EPYC).", "r²SCAN+rVV10 relaxation of a clean slab (68 atoms): 1,441 s on 16 vCPUs (AMD EPYC).", "search for sites and paths on the learned potential PET-MAD-S v1.6.0 (69 atoms): 1,011 s on 8 vCPUs (Intel Xeon).", "r²SCAN+rVV10 single points that steer the search in the DFT code, 24 runs (69 atoms): 217 to 1,265 s each on 16 vCPUs (AMD EPYC, AMD EPYC 9755, Intel Xeon).", "search for sites and paths on the learned potential PET-OMat-S v1.0.0, corrected to the DFT points so far, 11 runs (69 atoms): 1,472 to 5,576 s each on 16 vCPUs (AMD EPYC, Intel Xeon).", "r²SCAN+rVV10 points that settle a minimum, and its search for lower states, in the DFT code, 2 runs (69 atoms): 3,977 to 4,490 s each on 16 vCPUs (AMD EPYC, Intel Xeon).", "r²SCAN+rVV10 points that settle a saddle, and its search for lower states, in the DFT code, 3 runs (69 atoms): 2,316 to 4,562 s each on 16 vCPUs (AMD EPYC, Intel Xeon).", "r²SCAN+rVV10 single points that steer the search in the DFT code, 21 runs (69 atoms): 18 to 34 s each on one H100.", "r²SCAN+rVV10 points that settle a saddle, and its search for lower states, in the DFT code, 5 runs (69 atoms): 93 to 140 s each on one H100.", "r²SCAN+rVV10 single point of a clean slab, with the search for lower states, in the DFT code (68 atoms): 2,912 s on 16 vCPUs (Intel Xeon 6975P-C).", "r²SCAN+rVV10 states of a free atom in the DFT code (1 atoms): 60 s on 8 vCPUs (AMD EPYC).", "r²SCAN+rVV10 single points for the adatom's vibrations in the DFT code, 2 runs (69 atoms): 31 to 64 s each on one H100.", "PBEsol relaxation of a bulk metal in the DFT code (1 atoms): 7 s on 8 vCPUs (AMD EPYC).", "PBEsol relaxation of a clean slab, 2 runs (68 atoms): 65 to 326 s each on 16 vCPUs (AMD EPYC, Intel Xeon).", "PBEsol single point of a clean slab, with the search for lower states, in the DFT code (68 atoms): 373 s on 16 vCPUs (AMD EPYC 9755).", "PBEsol states of a free atom in the DFT code (1 atoms): 14 s on 8 vCPUs (AMD EPYC).", "PBEsol points that settle a saddle, and its search for lower states, in the DFT code (69 atoms): 46 s on one H100.", "PBEsol points that settle a minimum, and its search for lower states, in the DFT code, 2 runs (69 atoms): 46 to 54 s each on one H100.", "RPBE relaxation of a bulk metal in the DFT code (1 atoms): 8 s on 8 vCPUs (AMD EPYC).", "RPBE relaxation of a clean slab, 2 runs (68 atoms): 33 to 529 s each on 16 vCPUs (AMD EPYC, AMD EPYC 9755).", "RPBE single point of a clean slab, with the search for lower states, in the DFT code (68 atoms): 411 s on 16 vCPUs (AMD EPYC).", "RPBE states of a free atom in the DFT code (1 atoms): 16 s on 8 vCPUs (AMD EPYC).", "RPBE points that settle a saddle, and its search for lower states, in the DFT code (69 atoms): 39 s on one H100.", "RPBE points that settle a minimum, and its search for lower states, in the DFT code, 2 runs (69 atoms): 36 to 37 s each on one H100."]}